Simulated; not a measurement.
{"formula": "C17H14N4OS", "space_group": "P-1", "property": "spin–orbit splittings at the band edges", "method": {"name": "r²SCAN with spin–orbit coupling", "program": "dft", "known_error": "In our tests on 11 semiconductors with no atom heavier than tellurium, r²SCAN's split-off energies were typically 5% under the measured ones (in Carrier and Wei, arXiv:cond-mat/0403409), while its gaps are usually too narrow, and its spin splittings have had only one test against measurement (Sakano et al., arXiv:1205.3005)."}, "notes": ["The bands, and so the gap, were made self-consistent with spin–orbit coupling, with no atom moved.", "The crystal has an inversion, which with time reversal keeps every level twofold, so no band's spins are split.", "Coordinates of k are in the reciprocal axes of the conventional cell.", "The remaining notes are on the crystal's structure and ground state.", "In a crystal of molecules, the gap in r²SCAN+rVV10 was typically 35 to 45% narrower than by G₀W₀ in our tests."], "structure": {"cell": {"a": 7.657, "b": 9.632, "c": 9.916, "alpha": 98.77, "beta": 97.02, "gamma": 98.61}, "sites": [["C", "2i", 0.0063, 0.4245, 0.3421], ["C", "2i", 0.0108, 0.7794, 0.5666], ["C", "2i", 0.0235, 0.7488, 0.1246], ["C", "2i", 0.0314, 0.7464, 0.9848], ["C", "2i", 0.1185, 0.8619, 0.2219], ["C", "2i", 0.1347, 0.8589, 0.9426], ["C", "2i", 0.175, 0.5741, 0.6586], ["C", "2i", 0.1923, 0.7869, 0.5625], ["C", "2i", 0.2248, 0.9749, 0.1808], ["C", "2i", 0.2307, 0.9724, 0.0397], ["C", "2i", 0.2774, 0.6821, 0.6096], ["C", "2i", 0.3275, 0.0936, 0.281], ["C", "2i", 0.4127, 0.6011, 0.1849], ["C", "2i", 0.4254, 0.2248, 0.2417], ["C", "2i", 0.473, 0.2601, 0.6138], ["C", "2i", 0.4738, 0.2791, 0.8673], ["C", "2i", 0.4763, 0.6908, 0.6185], ["H", "2i", 0.0452, 0.3423, 0.0896], ["H", "2i", 0.0582, 0.1389, 0.4685], ["H", "2i", 0.0578, 0.3387, 0.843], ["H", "2i", 0.091, 0.5084, 0.3068], ["H", "2i", 0.1105, 0.8641, 0.3302], ["H", "2i", 0.1391, 0.859, 0.8338], ["H", "2i", 0.2349, 0.4889, 0.6953], ["H", "2i", 0.266, 0.8744, 0.5247], ["H", "2i", 0.3096, 0.0601, 0.0058], ["H", "2i", 0.3326, 0.2843, 0.1924], ["H", "2i", 0.3798, 0.3238, 0.9286], ["H", "2i", 0.4379, 0.7716, 0.0682], ["H", "2i", 0.481, 0.8012, 0.8293], ["H", "2i", 0.4871, 0.4146, 0.4018], ["O", "2i", 0.3237, 0.4991, 0.1046], ["N", "2i", 0.0889, 0.3234, 0.3863], ["N", "2i", 0.3421, 0.0953, 0.4126], ["N", "2i", 0.4213, 0.6205, 0.3253], ["N", "2i", 0.4482, 0.2213, 0.4774], ["S", "2i", 0.3612, 0.1535, 0.7167]], "relaxed_in": "r²SCAN+rVV10", "starting_structure": "a measured one from the Crystallography Open Database"}, "values": {"r²SCAN_gap_without_the_coupling_eV": 2.71, "r²SCAN_gap_with_the_coupling_eV": 2.71, "valence_top_at": "near k = (−0.33, 0.5, 0.25)", "conduction_bottom_at": "zone-boundary point k = (0.5, 0, −0.5)", "valence_spin_splitting_meV": 0, "valence_spin_splitting_coefficient_α_eV_Å": 0, "conduction_spin_splitting_meV": 0, "conduction_spin_splitting_coefficient_α_eV_Å": 0}, "ground_state": {"method": "r²SCAN+rVV10", "program": "dft", "energy_above_hull_meV_per_atom": 239, "magnetic_order": "none"}, "notes_on_the_results": {"notes": ["Without the coupling, neither edge is a threefold level that lies clear of the other bands, so no split-off energy is given.", "The remaining notes are on the crystal's structure and ground state.", "Its volume ends 7% smaller than in the measured structure from which it began. The calculation leaves out thermal and zero-point expansion."]}, "run_times": {"this_property": ["r²SCAN single point, 2 runs (74 atoms): 19 s (18 k-points) and 29 s (60 k-points) on 16 vCPUs (Intel Xeon).", "r²SCAN single point with band energies, 3 runs (74 atoms, 18 k-points): from 28 s (bands at 15 k-points) to 59 s (bands at 96 k-points) on 16 vCPUs (Intel Xeon), summing to 2.1 min.", "r²SCAN+SOC single point with band energies (74 atoms, 18 k-points, with a search for the band edges over many further k-points): 63 s on 16 vCPUs (Intel Xeon).", "Together these used 64 vCPU-minutes."]}}